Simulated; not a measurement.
{"formula": "Cu2AuPS4", "space_group": "I-42m", "property": "Raman spectrum", "method": {"name": "harmonic modes at Γ, from force constants, Born charges and Raman tensors by perturbation theory in r²SCAN, with Placzek's formula for a powder's areas at 532 nm and 300 K, off resonance", "program": "The DFT code, with our own scripts for the modes, their symmetries and their areas", "known_error": "In our tests on 40 insulators, half of 110 measured Raman lines were met within 1.4%, and nine in ten within 7%; the line of largest area was the one that is measured strongest in 8 of 10 crystals (whose spectra we took from memory), and no efficiency was set against a measured one."}, "notes": ["Strongest means of largest area. Widths aren't calculated, and a narrow line may stand taller.", "A mode whose frequency is imaginary or zero has no Raman strength.", "Only a few kinds of bond are examined in naming a mode's motion, so it may also stretch others.", "A negative frequency is an imaginary one.", "Copper's filled 3d levels lie too high in r²SCAN, which often makes the gap far too narrow, so the electrons' response may be several times too large.", "Stability away from Γ wasn't calculated.", "The values leave out spin–orbit coupling.", "The remaining notes are on the crystal's structure and ground state.", "r²SCAN puts Cu's and Ag's filled d levels too high, so such a compound's gap is typically 0.6 to 1.1 eV too narrow, and can close."], "caution": "Some of these results are doubtful; see the notes after them.", "values": {"lines_allowed_by_symmetry": 14, "strongest_line_cm-1": 368, "strongest_line_percent_of_area": 48, "strongest_line_efficiency_1e-9_per_cm_per_sr": 24000, "total_efficiency_1e-9_per_cm_per_sr": 49000, "lines": [{"frequency_cm-1": -6, "symmetry": "E", "area_percent_of_strongest": null, "kinetic_energy_and_motion": "Au 49%, Cu 34%, S 16%"}, {"frequency_cm-1": 26, "symmetry": "B2", "area_percent_of_strongest": null, "kinetic_energy_and_motion": "Au 58%, Cu 17%, S 15%"}, {"frequency_cm-1": 77, "symmetry": "B1", "area_percent_of_strongest": 6, "kinetic_energy_and_motion": "Cu 92%"}, {"frequency_cm-1": 112, "symmetry": "E", "area_percent_of_strongest": 1, "kinetic_energy_and_motion": "Cu 89%"}, {"frequency_cm-1": 149, "symmetry": "E", "area_percent_of_strongest": 5, "kinetic_energy_and_motion": "S 47%, Cu 30%, P 16%"}, {"frequency_cm-1": 162, "symmetry": "B2", "area_percent_of_strongest": 2, "kinetic_energy_and_motion": "Cu 56%, S 35%"}, {"frequency_cm-1": 250, "symmetry": "E", "area_percent_of_strongest": 1, "kinetic_energy_and_motion": "S 86%"}, {"frequency_cm-1": 264, "symmetry": "B2", "area_percent_of_strongest": 15, "kinetic_energy_and_motion": "S 85%"}, {"frequency_cm-1": 286, "symmetry": "E", "area_percent_of_strongest": 63, "kinetic_energy_and_motion": "S 80%"}, {"frequency_cm-1": 290, "symmetry": "A1", "area_percent_of_strongest": 5, "kinetic_energy_and_motion": "S 100%"}, {"frequency_cm-1": 306, "symmetry": "B1", "area_percent_of_strongest": 7, "kinetic_energy_and_motion": "S 92%"}, {"frequency_cm-1": 368, "symmetry": "A1", "area_percent_of_strongest": 100, "kinetic_energy_and_motion": "S 100%"}, {"frequency_cm-1": 451, "symmetry": "E", "area_percent_of_strongest": "<1", "kinetic_energy_and_motion": "P 62%, S 38%; stretches P–S"}, {"frequency_cm-1": 464, "symmetry": "B2", "area_percent_of_strongest": "<1", "kinetic_energy_and_motion": "P 62%, S 38%; stretches P–S"}], "optical_modes_by_where_symmetry_allows_them": {"Raman": "2A1 + 2B1", "Raman and infrared": "4B2 + 6E", "neither Raman nor infrared": "A2"}, "mean_electronic_permittivity": 9.71}, "structure": {"cell": {"a": 5.42, "c": 9.953}, "sites": [["Cu", "4d", 0, 0.5, 0.25], ["Au", "2a", 0, 0, 0], ["P", "2b", 0, 0, 0.5], ["S", "8i", 0.2173, 0.2173, 0.3738]], "relaxed_in": "r²SCAN", "starting_structure": "a calculated one from the Alexandria database"}, "ground_state": {"method": "r²SCAN", "program": "dft", "energy_above_hull_meV_per_atom": 59, "magnetic_order": "none"}, "notes_on_the_results": {"notes": ["Its lines under 50 cm⁻¹ aren't counted among the strongest, in the shares or in the efficiencies. They lie close to the laser's own line, and their areas go nearly as the inverse square of an unsure frequency. As calculated, and in percent of the strongest line above 50 cm⁻¹, the area is 70 at 26 cm⁻¹.", "In the vibration at 368 cm⁻¹, with the largest move of an atom taken as 0.1 Å, the first-order changes of length include +0.10 Å for P–S (2.09 Å long), −0.04 Å for Cu–S (2.29 Å long) and −0.04 Å for Au–S (2.50 Å long).", "With a least direct gap of only 1.13 eV in r²SCAN, the Raman strengths are rough, and in our test a gap of 1.2 eV gave ZnO the wrong strongest line. They grow fast as a gap narrows, so any error in the gap shows in them, and a laser of 2.33 eV that is near the real gap, or above it, gives other strengths, by resonance.", "The lowest frequency is too near zero to tell whether the crystal would distort, since for such a vibration a real one under 20 cm⁻¹ can't be told from an imaginary one.", "Polar modes are given at their transverse frequencies, with only the Raman area that is scattered within about 15 cm⁻¹ of those. Their longitudinal and oblique waves scatter at other frequencies, up to 485 cm⁻¹, and are left out of the lines, the total and the shares."]}, "run_times": {"this_property": ["r²SCAN DFPT Γ-point phonons, permittivity and Born charges with their ground state (8 atoms, 144 k-points, further k-points of its own for the field's response): 64 s on 16 vCPUs (Intel Xeon).", "r²SCAN DFPT Γ-point phonons with their ground state (8 atoms, 600 k-points): 25 s on 16 vCPUs (AMD EPYC).", "r²SCAN DFPT Raman tensors and χ⁽²⁾ with their ground state (8 atoms, 5×5×5 k-mesh, 9×9×9 k-mesh for the density and further k-points of its own for the field's response): 5.3 min on 16 vCPUs (Intel Xeon).", "Together these used 1.8 vCPU-hours."]}}